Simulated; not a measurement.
{"formula": "Sr3NiFe2O9", "space_group": "P-3m1", "property": "optical response and colour of a metal", "method": {"name": "r²SCAN+U (U = 2.4 eV on Ni and 2.5 eV on Fe)", "program": "dft", "known_error": "In our tests on 21 metals, its reflectance near 633 nm missed the measured one by 4 percentage points in the median, but by 19 to 28 in copper, TiN and AuAl₂, and in an earlier test by 38 in VN."}, "notes": ["The spectrum is that of independent particles, without local fields or spin–orbit coupling. The free electrons' damping isn't calculated, but taken as 0.1 eV. The transitions between bands are smeared by 0.1 eV, and their lifetimes, which would smooth peaks and dips, are left out.", "A reflectance is a flat surface's at normal incidence, and the colour is that of its mirror reflection in daylight. They and ε are means over polarisations. The film is free-standing and has that mean ε, and the sunlight is AM1.5G. The sphere is far smaller than the wavelength, and a value for a range is a mean over photon energy. The dip is the lowest clear local minimum from 390 to 750 nm, and its place is only rough.", "These are the figures of the magnetic order that is given, and can change much with that order. The plasma energy and colour can be far off if the moments are false.", "The lowest plasmon is taken as the first energy at which ε₁ rises through zero with an ε₂ under 2, or under 5 if that zero is sharp. The strongest peak of energy loss can lie far higher.", "The remaining notes are on the crystal's structure and ground state.", "r²SCAN+U can choose the wrong magnetic order, or give one to a crystal that really has none."], "caution": "The crystal's structure or ground state is in some doubt; see the notes after the results.", "structure": {"cell": {"a": 5.413, "c": 6.642}, "sites": [["Sr", "1a", 0, 0, 0], ["Sr", "2d", "1/3", "2/3", 0.3346], ["Ni", "1b", 0, 0, 0.5], ["Fe", "2d", "1/3", "2/3", 0.8299], ["O", "3e", 0.5, 0, 0], ["O", "6i", 0.1694, 0.8306, 0.6711]], "relaxed_in": "r²SCAN+U (U = 2.4 eV on Ni and 2.5 eV on Fe)", "starting_structure": "a calculated one from the Alexandria database"}, "values": {"unscreened_plasma_energy_of_free_electrons_eV": 2.37, "least_unscreened_plasma_energy_over_polarisations_eV": 2.23, "polarisation_of_plasmon_and_onset": "none, as they are those of the mean ε", "lowest_plasmon_eV": 4.24, "interband_onset_eV": null, "width_of_clear_window_above_plasmon_eV": 0.0, "reflectance_percent": {"450 nm": 40, "550 nm": 23, "633 nm": 21, "650 nm": 21}, "permittivity_at_633_nm": {"ε1": 2.7, "ε2": 4.2}, "dip_in_reflectance": {"wavelength_nm": 600, "reflectance_percent": 20}, "interband_ε2": {"0.5 eV": 34, "0.75 eV": 13, "1 eV": 8.2, "1.25 eV": 8.0, "1.5 eV": 6.3, "2 eV": 4.1, "3 eV": 9.1, "5 eV": 0.93}, "colour_CIELAB": {"L*": 56, "a*": 3, "b*": -21, "C*": 21}, "sunlight_absorbed_by_an_opaque_piece_percent": 61, "daylight_through_a_10_nm_film_percent": 60, "width_of_hyperbolic_range_eV": 0.0, "absorption_of_a_small_sphere_in_water_um2_per_um3": {"400 to 700 nm": 18, "700 to 1350 nm": 18}, "mean_interband_ε2_from_800_to_2500_nm": 11}, "ground_state": {"method": "r²SCAN+U", "program": "dft", "energy_above_hull_meV_per_atom": 34, "magnetic_order": "ferromagnetic"}, "notes_on_the_results": {"notes": ["The free electrons' plasma energy is 2.37 eV (2.4 across c and 2.2 along c). The mean ε₁ first rises through zero at 1.65 eV, but with an ε₂ of 4.8 that is too damped to count as a plasmon. With such a loss a zero counts only if its width is under a fifth of its energy, and this one's width is 0.89 eV. The lowest zero that is sharp, or has little loss, is the plasmon at 4.24 eV. By axis, the lowest plasmons are: 4.27 eV (a zero at 1.63 eV is too damped) across c and 4.17 eV (a zero at 1.69 eV is too damped) along c.", "Up to 8 eV, the mean ε₂ of the transitions between bands has local peaks of 12 at 2.8 eV and 3.4 at 6.2 eV. It is already over 1 at 0.3 eV, the lowest energy that is looked at, so no onset is given. It is over 1 at the plasmon, so no clear window, in which it would stay under 1, opens there.", "At 633 nm, depending on the polarisation, it reflects 22% across c and 19% along c, a contrast of 3 points.", "Between 0.5 and 5 eV, a small sphere of it in water absorbs with its most prominent peak at 3.69 eV, where its cross-section for each volume is 100 μm² per μm³ and ε is −1.9 + 3.1i. The sphere's plasmon needs ε₁ near −3.5 and a small ε₂.", "From 4.18 eV to 4.26 eV, ε₁ is negative for one polarisation and positive for another. But to count as hyperbolic it has to be larger in size than ε₂ in both, and no such range is 0.05 eV wide. Within that stretch it comes nearest at 4.22 eV, where ε is −0.11 + 1.6i across c and 0.11 + 1.7i along c.", "The remaining notes are on the crystal's structure and ground state.", "The crystal comes out as a metal with its U, which suits insulators: a U favours moments, and an order of charges or orbitals that would open a gap can be missed."]}, "run_times": {"this_property": ["r²SCAN+U single point with independent-particle optics (15 atoms, 486 k-points, 158 bands, k·p interpolation between the k-points, spin-polarised): 90 s on 16 vCPUs (AMD EPYC)."]}}